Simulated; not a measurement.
{"property": "core-level binding energies and their shifts (XPS)", "surface": "Si(110), with one H on each top Si atom", "species": "What this step leaves on the surface.", "step": "Ligand exchange on a hydrogen-ended face, on Si(110), with one H on each top Si atom: SiMe₃(NMe₂) binds at Si–H and loses NMe₂ as HNMe₂", "equation": "Si–H* + SiMe₃(NMe₂) → Si–SiMe₃* + HNMe₂", "notation": "A star marks what is bound to the surface. Me is methyl and NMe₂ is dimethylamido.", "molecules": ["SiMe₃(NMe₂), (dimethylamino)trimethylsilane (DMATMS)", "HNMe₂, dimethylamine"], "structure_from": "r²SCAN+rVV10 in our DFT code relaxed it, after a search with a learned potential. In that functional the step's energy is +0.37 eV, where a negative one is downhill. That doesn't show that the step occurs, and the product may have lower forms.", "series": ["Core levels after a step on several surfaces: SiMe₃(NMe₂) binds at X–H and loses NMe₂ as HNMe₂, changing the surface"], "slab": "The slab was cut from the bulk crystal, with 5 atomic layers and an H-capped back. The lowest layer and its H are held. Here its cell has 61 Si, 32 H and 3 C in all, on 1.25 nm², which makes 0.80 of the added species per nm².", "definition": "A binding energy is the energy that takes one electron out of that atom's core shell, with the other electrons relaxed and the nuclei held, as in the main line of an X-ray photoelectron spectrum (XPS). It counts from the clean face's vacuum level, with the substrate's own lines held where they are on the clean face, as spectra are aligned in practice. A measured spectrum counts from the sample's Fermi level, and so lies several eV lower, so it's the distances between the lines here, the substrate's included, that compare with one. A shift is this line less the other, so that a positive one is a higher binding energy. Its initial-state part is the change in the depth of the shell's Kohn–Sham level without a hole, and its final-state part is the rest, which is negative where the hole is better screened. Satellites, multiplets and vibrations are left out.", "method": "Plane-wave PAW DFT in VASP 6.6.1, in r²SCAN, HSE06 and PBEsol, all on that one structure, with a cutoff of 450 eV, real-space projectors, Gaussian smearing of 0.05 eV, a shifted 2×2 mesh, and the Coulomb kernel cut off across the vacuum. The PAW files are Si_GW, H and C. Each energy is the difference of two self-consistent total energies, with and without the hole (ΔSCF). The hole is spherical and has no spin, and the rest of the core is frozen. The runs have no spin. The electron leaves the slab. Our own classical correction turns the thin slab, with a hole in every cell, into a thick solid with one hole. It treats the hole as a charge in a layered dielectric (after Komsa and Pasquarello, Phys. Rev. Lett. 110, 095505, 2013), whose permittivity is the slab's own answer to a field in r²SCAN. With a hole the bands' fillings are held, with few or no empty bands, so VASP's warnings of too few bands and of their order are expected. The energy is minimised until a step gains under 3 meV, or for at most 16 steps (twice, if those still gain over 30), in PBEsol from the ground state's orbitals, and then in each other functional from the last one's. That aims at the state which grows out of the ground state, though where the hole pulls an empty level down, electrons can drift into it. HSE06 took one point of that mesh, plus r²SCAN's change from there to the whole mesh. Charges are Bader's, from critic2, and count the hole's own. They're only a rough guide to a shift, since a hole makes its atom's basin swell, and the border between two atoms of one element moves easily. So a species' gain of Bader electrons overstates what the hole draws from the slab, most of all where its atom is bonded to the surface. A bond here is a distance within about 0.4 Å of the sum of two covalent radii. For H that is 0.3 Å, so a line's fragment may be named without an H that bridges to the surface.", "scale": "The calculation gives only differences, so each functional is made to match one measured line of each element, which no shift depends on: Si 2p3/2 at 107.1 eV in SiH4 gas (our estimate from the 107.3 eV that Ozaki et al., 2016 give for Si 2p, which we take for the doublet's centre); C 1s at 290.84 eV in CH4 gas (as given by Wang and Chong, 2025).", "known_errors": "Our lab check was on bare and ended faces of Si, Ge, diamond and SiC, small organic molecules on Si and Ge, and bare III–V faces. r²SCAN missed 31 measured shifts between two lines of one element in one sample by 0.12 eV on average, or 25% of their mean size (HSE06 by 0.12 eV and PBEsol by 0.14 eV), and by 0.6 at most, and had the right sign in 24 of the 25 of 0.2 eV or more. It missed 6 distances between lines of unlike elements by 0.17 eV on average, or 0.06% (HSE06 by 0.16 eV and PBEsol by 0.24 eV), and by 0.3 at most. In a change of those from one species or surface to another it missed by 0.23 eV, or 25% of the changes' mean size. That met our own marks. It had no case like this one, with such a species on this sort of substrate, so these values' errors may be larger. On the molecules by which we chose the PAW files, r²SCAN's shifts differed on average from those of all-electron PySCF, whose whole core relaxes, by 0.18 eV for Si (7%; 6 molecules; 0.11 eV in the final-state part alone) and 0.05 eV for C (1%; 10 molecules; 0.03 eV in the final-state part alone). In tests on a few insulators and semiconductors, a line moved by 0.03 eV on average and 0.16 at most with the holes twice as far apart, at the same coverage (21 holes, in PBEsol); by 0.03 eV on average and 0.10 at most with a thicker slab (9 holes, in PBEsol); by 0.01 eV on average and 0.08 at most with a finer k-mesh (15 holes, in PBEsol); by 0.03 eV on average and 0.13 at most with a cutoff of 600 eV and exact projectors (9 holes, in r²SCAN). No shift of a surface species from a free molecule was checked against measurements, and such a one also has the error of the face's vacuum level. The lines are for this coverage, and include the field of the species in the other cells. In three PBEsol tests outside metals, a quarter of the coverage moved a line by 0.14 to 0.37 eV, or 14 to 27% of the species' change to the vacuum level. A line also depends on its structure: bonds 0.02 Å shorter moved one molecule's Hf 4f by 0.22 eV.", "substrate": {"about": "Its own lines are of a hole on one atom near the clean slab's middle, which is only 4 Å under its outermost atoms, moved by their initial-state shifts to the mean of that element's atoms there.", "binding_energy_eV": {"Si 2p3/2": {"r²SCAN": 103.88, "HSE06": 103.96, "PBEsol": 104.03}}, "electronic_permittivity_in_the_slab's_middle_in_r²SCAN": 10.7, "change_of_the_vacuum_level_from_the_clean_face's_in_r²SCAN_eV": -0.3}, "lines": [{"line": "Si 2p3/2", "atom": "Si1", "which_is": "Si in C3H9Si, bonded to 3 C, and to Si of the surface", "atoms_like_it_with_itself": 1, "bond_lengths_ang": {"C": [1.87, 1.87, 1.88], "surface Si": [2.4]}, "height_over_the_clean_face's_outermost_heavy_atom_ang": 2.5, "binding_energy_eV": {"r²SCAN": 104.56, "HSE06": 104.58, "PBEsol": 104.6}, "shifts": [{"from": "the substrate's own line", "eV": {"r²SCAN": 0.68, "HSE06": 0.62, "PBEsol": 0.57}, "initial-state_part_in_r²SCAN_eV": -0.31, "final-state_part_in_r²SCAN_eV": 0.99}, {"from": "free SiMe3(NMe2)'s Si bonded to N and 3 C", "eV": {"r²SCAN": -1.29, "HSE06": -1.3, "PBEsol": -1.26}, "initial-state_part_in_r²SCAN_eV": 0.69, "final-state_part_in_r²SCAN_eV": -1.98}], "in_r²SCAN": {"bader_charge_without_and_with_the_hole_e": [2.26, 1.03], "species'_gain_of_bader_electrons_with_the_hole": 0.91, "correction_for_the_hole's_images_already_included_eV": 2.71}}, {"line": "C 1s", "atom": "C2", "which_is": "C in C3H9Si, bonded to 3 H and Si", "atoms_like_it_with_itself": 3, "bond_lengths_ang": {"H": [1.09, 1.09, 1.09], "Si": [1.88]}, "height_over_the_clean_face's_outermost_heavy_atom_ang": 3.3, "binding_energy_eV": {"r²SCAN": 288.7, "HSE06": 288.7, "PBEsol": 288.74}, "shifts": [{"from": "free SiMe3(NMe2)'s C bonded to 3 H and Si", "eV": {"r²SCAN": -0.97, "HSE06": -0.99, "PBEsol": -1.0}, "initial-state_part_in_r²SCAN_eV": 0.54, "final-state_part_in_r²SCAN_eV": -1.51}], "in_r²SCAN": {"bader_charge_without_and_with_the_hole_e": [-0.72, -1.41], "species'_gain_of_bader_electrons_with_the_hole": 0.45, "correction_for_the_hole's_images_already_included_eV": 2.9}}, {"line": "Si 2p3/2", "atom": "Si3", "which_is": "surface Si bonded to 3 Si, and to Si of the species", "atoms_like_it_with_itself": 1, "bond_lengths_ang": {"Si": [2.35, 2.35, 2.39], "species Si": [2.4]}, "height_over_the_clean_face's_outermost_heavy_atom_ang": 0.2, "binding_energy_eV": {"r²SCAN": 103.89, "HSE06": 103.97, "PBEsol": 104.05}, "shifts": [{"from": "the substrate's own line", "eV": {"r²SCAN": 0.0, "HSE06": 0.01, "PBEsol": 0.02}, "initial-state_part_in_r²SCAN_eV": -0.14, "final-state_part_in_r²SCAN_eV": 0.14}], "in_r²SCAN": {"bader_charge_without_and_with_the_hole_e": [-0.16, -1.51], "correction_for_the_hole's_images_already_included_eV": 2.39}}], "agreement_of_the_functionals": {"shifts_whose_sign_they_agree_on": 3, "shifts_whose_sign_they_disagree_on": 0, "other_shifts_within_0.1_eV_of_zero_in_one_or_more": 1, "their_mean_span": "0.05 eV, or 6% of the shifts' mean size"}, "clean_face's_top_atoms'_binding_energies_in_r²SCAN_eV": ["Si bonded to H and 3 Si, 0.0 Å deep: 104.13", "Si bonded to 4 Si, 1.9 Å deep: 103.92"], "structure": {"about": "In Å, with z along the outward normal. The atoms with lines are numbered, and the rest of the species and the slab's nearest atoms follow.", "cell_ang": [[11.531, 0.0, 0.0], [0.0, 10.872, 0.0], [0.0, 0.0, 24.0]], "atoms": ["Si1 0.00 0.00 0.00", "C2 0.63 1.58 0.81", "Si3 0.09 0.52 -2.34", "H 0.15 2.47 0.41", "H 0.40 1.52 1.88", "H 1.71 1.69 0.71", "C -1.75 -0.25 0.61", "H -2.39 0.62 0.42", "H -1.70 -0.39 1.69", "H -2.24 -1.13 0.18", "C 1.03 -1.41 0.66", "H 0.66 -2.39 0.34", "H 0.97 -1.38 1.75", "H 2.08 -1.34 0.37", "H -1.81 -2.73 -1.30", "H 2.09 -2.73 -1.36", "H -3.82 -0.37 -1.36", "Si -1.83 1.87 -2.52", "Si 2.00 1.88 -2.54", "Si 0.09 -0.84 -4.31", "H 2.08 2.82 -1.38", "H 3.92 -0.33 -1.30", "H -1.90 2.76 -1.32", "H 0.11 -5.81 -1.31", "Si -3.76 0.53 -2.55", "Si 2.04 -3.61 -2.55"]}, "run_times": ["the ground state of a slab in VASP, in PBEsol and then r²SCAN, with its answer to a field (96 atoms): 480 s on 16 vCPUs (AMD EPYC).", "the ground state of a slab in VASP, in PBEsol and then r²SCAN and then HSE06 (96 atoms): 825 s on 16 vCPUs (AMD EPYC).", "a core hole of a slab in VASP, in PBEsol and then r²SCAN, 3 runs (96 atoms): 243 to 332 s each on 16 vCPUs (AMD EPYC).", "a core hole of a slab in VASP, in PBEsol and then r²SCAN and then HSE06, 3 runs (96 atoms): 305 to 397 s each on 16 vCPUs (AMD EPYC, Intel Xeon)."]}